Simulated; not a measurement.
{"formula": "In2SnBr2Cl2", "space_group": "C2/m", "property": "refractive index and optical absorption", "method": {"name": "r²SCAN+rVV10 by independent particles, moved to HSE06's gap, without excitons, local fields, phonons or spin–orbit coupling", "program": "dft", "known_error": "In our tests on 54 crystals with direct gaps over 1.2 eV, it missed the refractive index measured below the gap by 3% on average, while Abbe numbers were about a quarter too high, and absorption near the edge was often only half the measured."}, "notes": ["Local fields would lower the index and the absorption most for light polarised perpendicular to its layers. In our tests on four layered semiconductors, that index less the one within the layers was 0.2 to 0.6 too high, so a large birefringence may be half the real one, and a small one many times too small or of the wrong sign.", "The onsets share the error of HSE06's gap. In our tests on 31 oxides and halides of Zn, Cd, Ga, In, Ge, Sn or Sb, HSE06's gap was nearly always narrower than the measured one, by 0.55 eV on average.", "Coordinates of k are in the reciprocal axes of the conventional cell.", "The remaining notes are on the crystal's structure and ground state.", "The gap of a halide in r²SCAN+rVV10 is typically 25 to 35% too narrow, by our tests."], "values": {"refractive_index_at_long_wavelengths": 2.37, "electronic_permittivity": 5.6, "refractive_index_at_589_nm": 2.71, "refractive_index_at_589_nm_by_polarisation": {"along b": 2.53, "at 11° from c": 2.65, "at 14° from a": 2.92}, "birefringence_at_long_wavelengths": 0.243, "birefringence_at_589_nm": 0.39, "abbe_number": null, "onset_of_direct_absorption_at_1_per_μm_eV": 2.14, "onset_above_band_gap_eV": 0.04, "onset_of_direct_absorption_at_10_per_μm_eV": 3.17, "direct_absorption_at_589_nm_per_μm": 0, "efficiency_of_an_ideal_solar_cell_0.5_μm_thick_by_direct_absorption_percent": 19.1}, "structure": {"cell": {"a": 15.827, "b": 4.252, "c": 7.237, "beta": 114.39}, "sites": [["In", "4i", 0.142, 0, 0.6145], ["Sn", "2a", 0, 0, 0], ["Br", "4i", 0.2041, 0, 0.2202], ["Cl", "4i", 0.4923, 0, 0.2514]], "relaxed_in": "r²SCAN+rVV10", "starting_structure": "a calculated one from the Alexandria database"}, "ground_state": {"method": "r²SCAN+rVV10", "program": "dft", "energy_above_hull_meV_per_atom": 76, "magnetic_order": "none"}, "notes_on_the_results": {"notes": ["Every transition is moved up by 0.39 eV, which makes the least direct gap 2.13 eV, as in HSE06. The band gap in HSE06 is 2.09 eV, and without phonons nothing is absorbed between the two.", "The transition across r²SCAN+rVV10's least direct gap, at a point near k = (0, 0, 0.2), is weak: its Kane energy 2|p|²/m is 0.88 eV, as a mean over polarisations. The first transition at that point whose mean Kane energy is 1 eV or more lies 1.70 eV higher.", "Some polarisation reaches 1 per μm at 2.13 eV, and at 2.69 eV all of them do, a spread of 0.56 eV. The first polarisation lies at 28° from c and the last along b, 90° apart.", "Up to 9 eV, the mean ε₂, smoothed by 0.1 eV, has peaks of 5.7 at 3.6 eV, 7.3 at 4.5 eV and 8.7 at 5.7 eV.", "The mean index rises by 0.1400 from 656 to 486 nm, for an Abbe number of 12.2, which doesn't count, since the crystal absorbs at or near those wavelengths.", "Sunlight (AM1.5G) offers 12.6 mA/cm² above the band gap of 2.09 eV, of which a film 500 nm thick on a mirror, with no reflection at its front, absorbs 11.6. With only the radiative loss of a perfect absorber with that gap, a film's efficiency would be 19.1%."]}, "run_times": {"this_property": ["HSE06 single point with band energies (7 atoms, 48 k-points, bands at 8 k-points): 17 s on 16 vCPUs (Intel Xeon).", "r²SCAN+rVV10 single point with independent-particle optics (7 atoms, 80 k-points, 73 bands, k·p interpolation between the k-points): 28 s on 4 vCPUs (Intel Xeon).", "r²SCAN+rVV10 single point with independent-particle optics (7 atoms, 80 k-points, 1 k-point for the optics, 15 empty bands): 39 s on 4 vCPUs (Intel Xeon).", "Together these used 9.0 vCPU-minutes."]}}